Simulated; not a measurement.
{"formula": "NaLiMnSe2", "space_group": "P3m1", "property": "electric field gradients and quadrupole couplings", "method": {"name": "r²SCAN", "program": "dft", "known_error": "In our tests on 74 crystals, none a known magnet or with a U, 83 quadrupole couplings lay typically 10% from the measured ones, but small ones can be far off, and in four salts with nearly degenerate d orbitals Fe's Mössbauer splittings were mostly 1.6 to 3 times too large."}, "notes": ["The gradients are for atoms at rest. Vzz is the tensor's principal value of largest size. A coupling is the size of eQVzz/h, for the isotope's tabulated quadrupole moment Q (Stone, IAEA, INDC(NDS)-0833, 2021). A site's number counts its element's sites in the structure's order.", "The gradients are those of the magnetic state, whose order, uneven filling of the orbitals or slight distortion can give a site a gradient or an asymmetry that the structure's symmetry forbids. Where it makes a site's atoms differ, the largest is given. An NQR line leaves out the hyperfine field of that order, which would split it.", "The remaining notes are on the crystal's structure and ground state.", "r²SCAN can choose the wrong magnetic order, or give one to a crystal that really has none."], "caution": "The crystal's structure or ground state is in some doubt; see the notes after the results.", "structure": {"cell": {"a": 4.216, "c": 7.062}, "sites": [["Na", "1a", 0, 0, 0], ["Li", "1b", "1/3", "2/3", 0.3281], ["Mn", "1c", "2/3", "1/3", 0.593], ["Se", "1b", "1/3", "2/3", 0.7143], ["Se", "1c", "2/3", "1/3", 0.2394]], "relaxed_in": "r²SCAN", "starting_structure": "a calculated one, made by putting other elements into a structure from the Materials Project or the Crystallography Open Database and relaxing it with the learned potential PET-OMat"}, "values": {"sites": {"Na": {"Vzz_1e21_V_per_m2": -0.023, "asymmetry": 0.06, "Vzz_axis": "at 48° to its shortest bond (to Se)", "isotope": "23Na", "quadrupole_coupling_size_MHz": 0.059, "highest_NQR_line_MHz": 0.029}, "Li": {"Vzz_1e21_V_per_m2": 0.113, "asymmetry": 0.0, "isotope": "7Li", "quadrupole_coupling_size_MHz": 0.109, "highest_NQR_line_MHz": 0.055}, "Mn": {"Vzz_1e21_V_per_m2": -2.21, "asymmetry": 0.19, "isotope": "55Mn", "quadrupole_coupling_size_MHz": 17.7, "highest_NQR_line_MHz": 5.26}, "Se1": {"Vzz_1e21_V_per_m2": -5.78, "asymmetry": 0.04}, "Se2": {"Vzz_1e21_V_per_m2": 8.15, "asymmetry": 0.01}}}, "ground_state": {"method": "r²SCAN", "program": "dft", "energy_above_hull_meV_per_atom": 0, "magnetic_order": "antiferromagnetic"}, "notes_on_the_results": {"notes": ["Among the atoms of Na, Vzz lies along 2 different directions.", "The remaining notes are on the crystal's structure and ground state.", "A non-collinear magnetic order, of which none was calculated, is likely to be lower.", "Without a U, the gap in r²SCAN of a compound with moments on an open d shell can be several times too narrow."]}, "run_times": {"this_property": ["r²SCAN single point with electric field gradients (20 atoms, 144 k-points, spin-polarised): 60 s on 16 vCPUs (Intel Xeon)."]}}